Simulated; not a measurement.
{"formula": "Zr6CrAl2", "space_group": "P-62m", "property": "magnetic moments under pressure", "method": {"name": "r²SCAN, from cells of slightly less and more volume with the shape and atoms relaxed, at 0 K", "program": "dft", "known_error": "In our tests of r²SCAN on three strongly magnetic metals, the net moment's fall with pressure was within 12% of the measured one in two of them, but three times too small in YFe₂, and in 29 crystals whose d ln m/d ln V was 1 or more, another meta-GGA found no magnetic order in half, and typically differed by a factor of two in the rest."}, "notes": ["The remaining notes are on the crystal's structure and ground state.", "r²SCAN puts the magnetic metals Cr, Fe and Co too low in energy beside many of their compounds, so one that has been made can seem unstable, most of all where that element is among its competing phases.", "r²SCAN can give a metal moments that are too large, or that the real one lacks, and can choose the wrong order."], "structure": {"cell": {"a": 7.978, "c": 3.423}, "sites": [["Zr", "3f", 0.3921, 0, 0], ["Zr", "3g", 0.7374, 0, 0.5], ["Cr", "1a", 0, 0, 0], ["Al", "2d", "1/3", "2/3", 0.5]], "relaxed_in": "r²SCAN", "starting_structure": "a calculated one from the Alexandria database"}, "values": {"log_moment_slope_with_log_volume": 2.9, "hydrostatic_bulk_modulus_GPa": 91.3}, "ground_state": {"method": "r²SCAN", "program": "dft", "energy_above_hull_meV_per_atom": 80, "magnetic_order": "antiferromagnetic"}, "notes_on_the_results": {"notes": ["With 2% less and more volume (steps of 0.02 in ln V), and the shape and atoms relaxed, in the same magnetic order, the pressure changes by +1.87 and −1.78 GPa, which is a bulk modulus of 91.3 GPa. Each 1% of volume changes a by 0.27% and c by 0.47%.", "The integral of the spin density's size, which is 0.69 μB per atom, changes by −5.93% when squeezed and by +5.66% when stretched, so d ln m/d ln V is 2.90."]}, "run_times": {"this_property": ["r²SCAN relaxation in a fixed cell, 8 runs (18 atoms, 240 k-points, spin-polarised): from 80 s (3 steps) to 2.3 min (4 steps) on 16 vCPUs, summing to 13 min."]}}